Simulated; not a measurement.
{"material": "amorphous SiO₂/largely crystalline HfO₂ with an oxide layer of 50% Al and 50% P", "family": "dipole layers between amorphous silica and largely crystalline hafnia", "design": {"dopant": "P", "codopant": "Al", "share": 50}, "added_cations_1e14_per_cm2": {"Al": 3.63, "P": 3.63}, "method": "Learned potentials made this structure. NEP89 quenched the two films, and PET-MAD relaxed them, and then, with every mass set to 25 u, melted the middle of the stack at 5000 K, held it at 3200 K for 4.5 ps, cooled it to 1400 K in 9 ps and then to 100 K, and relaxed it. r²SCAN at 500 eV (PAW, Γ point, dipole correction) then relaxed it for up to 12 steps, towards 0.12 eV/Å. Atoms tagged 0 stayed where the potentials put them, and those tagged 2 moved as one body. The undoped stacks' and crystalline oxides' values were calculated beforehand in the DFT code, with the same PAW files. A threshold shift is the vacuum step of a blank, which is the same stack with a layer of HfO₂, less this stack's. In trials with P alone, no chain of bonds joined the silica to the hafnia in 3 of 16 cells. The shift of such a cell is that of two separate faces with the oxide between them, and not of a bonded gate stack.", "check_against_measurements": "This method missed its check: for six elements, differences between mean shifts were 0.32 V off, where 0.25 was allowed and predicting no change gives 0.44. That supports a large change's direction, and not its size. The other quantities are unchecked. Measured with Al alone, in other stacks: +40 mV for each 10¹⁴/cm² (Suarez-Segovia et al., IEEE Electron Device Letters), and +0.12 V for 0.56 nm of its oxide (Zheng et al., IEEE Transactions on Electron Devices, 2022). No measured shift was compared for P.", "limits": "There is no silicon channel, gate metal or fixed charge, and the layer was put at the interface by hand. The potentials have no explicit long-range electrostatics. PET-MAD's energies favour large dipoles more than r²SCAN's do, so it probably exaggerates differences between layers. The slab's free faces can set its gap. The melt's height is fixed by an assumed volume for each oxide, which the added thickness mostly repeats.", "note": "This is one small glass. Its step scatters from glass to glass by 0.6 to 1.2 V, depending on the layer, so only the mean of many is a prediction. A state's shares are as the DFT code divides it among the atoms, and another division would give other shares.", "zero_of_the_shifts": "The blank only adds HfO₂ to HfO₂, which should shift nothing, yet its vacuum step lies 0.26 ± 0.05 V from that of the stack with no layer, for an unknown cause. So the zero of these shifts is unsure by about that much, and those from the blank were mostly more negative than the measured ones. This layer's mean shift is negative from the blank and positive from the stack with no layer, so the calculation doesn't show which way it moves a threshold.", "threshold_shift_of_all_cells_V": {"mean": -0.025, "standard_error": 0.11, "cells": 124, "mean_from_the_stack_with_no_layer": 0.246}, "r2SCAN": {"vacuum_step_hafnia_less_silica_eV": -3.208, "slab_gap_eV": 3.394, "highest_filled_state_shares": {"O": 0.96, "Si": 0.03, "Hf": 0.0, "Al": 0.01, "P": 0.0}, "lowest_empty_state_shares": {"O": 0.39, "Si": 0.0, "Hf": 0.61, "Al": 0.0, "P": 0.0}, "threshold_shift_V": 1.351, "largest_force_left_eV_per_angstrom": 0.081, "dopants": {"Al": {"effective_coordination_number": 4.35, "oxygen_bond_angstrom": 1.793, "share_of_its_oxygens_on_Si": 0.12, "share_of_its_oxygens_on_Hf": 0.71}, "P": {"effective_coordination_number": 3.92, "oxygen_bond_angstrom": 1.537, "share_of_its_oxygens_on_Si": 0.07, "share_of_its_oxygens_on_Hf": 0.6}}, "Si_O_Si_bridges": 46, "oxygens_on_one_Si": 4, "O_O_bonds": 0}, "structure_from_the_learned_potentials": {"cell_angstrom": [10.5, 10.5, 30.0], "elements": "O O Si O Si O O O O O Si Si O O O O O O O Si O O Si O O O O O Si O O O O Si O Si O Si O O Si O O O Si O O O Si O Si Si Si Si Si O O O O O O O O O Si Si Si Si O Si O Si Hf O O O Hf Hf O O O O O O Hf Hf O O O O O O O O O O O O O O O Hf Hf O O Hf Hf O O Hf Hf O O O Hf O O Hf Hf Hf O Hf O O O O O Hf O O Hf Hf O Hf O O O O Hf Hf O O Hf Hf O Al O P O O O O O O O P O O O P Al O O P O Al O Al", "tags": "000100110111100000111011001101010000010101100100101111111100111110000000112212212121222121111221222222112111122221221122112121122211211112121112111111111111111111111111", "positions_angstrom": [[3.497, 2.172, 6.559], [4.709, 10.22, 8.886], [0.591, 2.062, 8.921], [7.333, 2.526, 9.452], [2.102, 1.363, 6.57], [1.678, 7.81, 5.462], [0.74, 2.116, 10.507], [3.726, 3.551, 11.612], [9.574, 1.588, 8.578], [8.574, 0.704, 10.937], [7.148, 4.032, 9.976], [9.713, 5.091, 11.422], [6.165, 4.363, 11.231], [1.025, 2.388, 5.904], [9.637, 4.157, 6.652], [4.038, 8.484, 6.114], [7.383, 0.137, 8.528], [5.687, 0.768, 6.719], [4.842, 8.452, 10.95], [4.72, 4.813, 11.872], [10.423, 6.165, 10.458], [10.448, 8.305, 9.195], [4.567, 1.023, 9.826], [8.684, 4.302, 10.44], [1.365, 6.654, 7.842], [8.922, 6.267, 8.273], [8.282, 7.57, 10.642], [2.378, 7.844, 10.1], [2.509, 8.99, 6.22], [8.845, 0.26, 13.717], [2.26, 10.498, 5.694], [3.238, 1.152, 10.733], [4.19, 7.248, 8.49], [8.236, 1.189, 9.397], [9.948, 6.637, 5.927], [6.011, 10.142, 7.861], [7.526, 5.428, 6.233], [3.934, 7.377, 10.112], [5.747, 3.474, 6.634], [6.207, 9.936, 12.801], [4.978, 2.168, 7.174], [8.746, 5.76, 12.531], [0.508, 4.319, 12.0], [4.911, 2.234, 8.817], [9.001, 5.64, 6.781], [6.582, 7.38, 12.635], [5.216, 6.1, 6.594], [1.629, 1.094, 8.118], [0.591, 2.714, 12.0], [0.963, 3.523, 8.281], [5.478, 8.544, 12.443], [9.44, 7.102, 9.585], [5.857, 0.976, 12.489], [3.312, 2.079, 12.092], [8.186, 7.275, 12.293], [4.144, 5.997, 10.913], [4.649, 5.142, 13.468], [1.87, 2.142, 12.813], [6.573, 4.87, 8.687], [2.074, 9.091, 7.772], [7.11, 1.903, 12.856], [5.758, 1.015, 10.886], [9.069, 8.173, 13.245], [4.437, 1.469, 13.102], [8.565, 1.227, 12.512], [6.244, 4.941, 7.08], [4.938, 7.596, 7.122], [1.471, 7.997, 8.768], [6.199, 8.6, 7.394], [1.042, 6.544, 6.243], [1.518, 5.007, 5.959], [0.704, 3.779, 6.679], [9.699, 8.926, 20.4], [7.945, 7.738, 20.245], [6.357, 6.457, 22.723], [9.857, 3.934, 22.533], [2.771, 3.568, 20.373], [8.107, 5.342, 23.015], [8.102, 9.221, 24.469], [8.346, 6.845, 17.799], [6.357, 3.932, 22.532], [8.173, 5.118, 20.95], [2.856, 6.456, 22.725], [5.363, 8.773, 15.745], [4.606, 5.342, 23.015], [1.105, 0.094, 23.001], [8.11, 6.782, 24.535], [8.177, 10.247, 20.945], [9.856, 1.213, 22.715], [3.142, 10.188, 18.816], [7.911, 2.551, 20.465], [1.15, 9.999, 20.541], [3.355, 7.201, 15.255], [4.604, 9.222, 24.473], [4.606, 6.781, 24.538], [2.614, 7.22, 19.657], [6.354, 9.185, 22.52], [4.604, 3.968, 24.484], [9.856, 6.459, 22.713], [4.604, 1.526, 24.53], [9.857, 9.188, 22.518], [6.357, 7.931, 24.106], [1.364, 0.812, 18.786], [6.387, 5.397, 19.21], [2.856, 9.182, 22.519], [6.336, 3.775, 20.424], [4.692, 1.106, 19.164], [9.184, 1.804, 17.628], [5.77, 2.763, 18.341], [1.105, 5.342, 23.014], [9.857, 7.93, 24.1], [1.107, 3.968, 24.486], [1.106, 1.525, 24.532], [9.208, 4.482, 18.792], [2.856, 7.931, 24.106], [2.855, 1.209, 22.714], [8.862, 9.271, 16.137], [3.111, 8.956, 20.378], [9.856, 2.675, 24.113], [6.356, 2.674, 24.112], [2.916, 2.112, 18.828], [9.611, 3.51, 20.491], [8.105, 3.968, 24.488], [9.565, 9.734, 18.568], [2.854, 3.932, 22.53], [10.482, 7.33, 19.48], [4.626, 5.925, 17.129], [4.604, 0.093, 23.0], [1.101, 6.781, 24.535], [6.356, 1.209, 22.717], [8.07, 0.218, 17.372], [3.987, 5.251, 15.401], [8.106, 1.526, 24.534], [4.452, 6.134, 19.04], [4.67, 2.49, 20.614], [4.475, 5.005, 20.875], [0.771, 2.356, 20.049], [1.105, 9.22, 24.472], [9.924, 7.769, 17.316], [8.106, 0.096, 23.0], [4.706, 10.347, 20.863], [6.466, 10.411, 18.753], [6.535, 9.157, 20.4], [2.856, 2.675, 24.11], [1.339, 8.726, 17.069], [9.453, 9.352, 14.414], [2.771, 4.861, 18.932], [6.185, 2.876, 16.797], [0.682, 9.631, 14.79], [4.193, 8.555, 13.465], [10.44, 6.605, 15.565], [7.4, 3.799, 16.704], [1.035, 4.966, 20.808], [10.263, 4.14, 16.212], [0.796, 5.951, 17.635], [4.102, 8.513, 15.046], [1.42, 0.64, 16.737], [6.605, 1.429, 16.451], [4.956, 7.957, 19.901], [0.644, 5.391, 16.176], [1.311, 6.056, 19.359], [9.69, 2.356, 12.65], [3.06, 9.706, 15.451], [1.582, 9.783, 16.001], [5.024, 3.425, 15.99], [9.035, 3.539, 17.294], [1.994, 4.944, 15.602], [8.069, 6.064, 19.339]]}, "structure_after_r2SCAN": {"cell_angstrom": [10.5, 10.5, 30.0], "elements": "O O Si O Si O O O O O Si Si O O O O O O O Si O O Si O O O O O Si O O O O Si O Si O Si O O Si O O O Si O O O Si O Si Si Si Si Si O O O O O O O O O Si Si Si Si O Si O Si Hf O O O Hf Hf O O O O O O Hf Hf O O O O O O O O O O O O O O O Hf Hf O O Hf Hf O O Hf Hf O O O Hf O O Hf Hf Hf O Hf O O O O O Hf O O Hf Hf O Hf O O O O Hf Hf O O Hf Hf O Al O P O O O O O O O P O O O P Al O O P O Al O Al", "tags": "000100110111100000111011001101010000010101100100101111111100111110000000112212212121222121111221222222112111122221221122112121122211211112121112111111111111111111111111", "positions_angstrom": [[3.497, 2.172, 6.559], [4.709, 10.22, 8.886], [0.591, 2.062, 8.921], [7.316, 2.498, 9.415], [2.102, 1.363, 6.57], [1.678, 7.81, 5.462], [0.738, 2.097, 10.51], [3.708, 3.479, 11.496], [9.574, 1.588, 8.578], [8.561, 0.683, 10.941], [7.194, 4.004, 9.914], [9.715, 5.044, 11.373], [6.208, 4.275, 11.17], [1.025, 2.388, 5.904], [9.637, 4.157, 6.652], [4.038, 8.484, 6.114], [7.383, 0.137, 8.528], [5.687, 0.768, 6.719], [4.851, 8.405, 10.906], [4.747, 4.707, 11.72], [10.409, 6.177, 10.475], [10.448, 8.305, 9.195], [4.578, 1.015, 9.818], [8.745, 4.232, 10.357], [1.365, 6.654, 7.842], [8.922, 6.267, 8.273], [8.168, 7.461, 10.486], [2.369, 7.813, 10.105], [2.509, 8.99, 6.22], [8.934, 0.141, 13.709], [2.26, 10.498, 5.694], [3.23, 1.072, 10.711], [4.19, 7.248, 8.49], [8.236, 1.189, 9.397], [9.948, 6.637, 5.927], [6.011, 10.142, 7.861], [7.526, 5.428, 6.233], [3.919, 7.34, 10.088], [5.747, 3.474, 6.634], [6.07, 9.844, 12.854], [4.978, 2.168, 7.174], [8.673, 5.661, 12.443], [0.489, 4.281, 12.004], [4.911, 2.234, 8.817], [9.001, 5.64, 6.781], [6.606, 7.304, 12.582], [5.216, 6.1, 6.594], [1.629, 1.094, 8.118], [0.574, 2.676, 12.001], [0.963, 3.523, 8.281], [5.47, 8.422, 12.394], [9.447, 7.092, 9.548], [5.824, 0.898, 12.502], [3.29, 2.023, 12.038], [8.151, 7.165, 12.109], [4.157, 5.938, 10.854], [4.785, 4.953, 13.326], [1.87, 2.117, 12.799], [6.573, 4.87, 8.687], [2.074, 9.091, 7.772], [7.112, 1.751, 12.938], [5.76, 0.989, 10.902], [9.174, 8.119, 12.828], [4.408, 1.451, 13.078], [8.577, 1.144, 12.526], [6.244, 4.941, 7.08], [4.938, 7.596, 7.122], [1.471, 7.997, 8.768], [6.199, 8.6, 7.394], [1.042, 6.544, 6.243], [1.518, 5.007, 5.959], [0.704, 3.779, 6.679], [9.704, 8.141, 19.934], [7.947, 6.951, 19.759], [6.363, 5.568, 22.258], [9.863, 3.045, 22.068], [2.778, 2.76, 19.89], [8.113, 4.452, 22.55], [8.109, 8.332, 24.004], [8.376, 6.143, 17.324], [6.363, 3.043, 22.066], [8.201, 4.306, 20.485], [2.862, 5.567, 22.259], [5.384, 8.201, 15.685], [4.612, 4.453, 22.55], [1.111, -0.795, 22.536], [8.116, 5.893, 24.07], [8.166, 9.428, 20.507], [9.862, 0.324, 22.25], [3.119, 9.407, 18.402], [7.938, 1.753, 19.938], [1.152, 9.173, 20.169], [3.342, 6.69, 15.123], [4.61, 8.332, 24.007], [4.613, 5.892, 24.073], [2.605, 6.423, 19.212], [6.36, 8.296, 22.054], [4.611, 3.079, 24.019], [9.863, 5.57, 22.248], [4.61, 0.637, 24.064], [9.863, 8.299, 22.052], [6.363, 7.042, 23.64], [1.307, -0.006, 18.416], [6.414, 4.624, 18.796], [2.862, 8.293, 22.053], [6.354, 2.957, 19.937], [4.677, 0.321, 18.713], [9.17, 1.17, 17.183], [5.737, 2.049, 17.917], [1.111, 4.453, 22.548], [9.863, 7.04, 23.635], [1.113, 3.079, 24.02], [1.112, 0.636, 24.066], [9.261, 3.789, 18.311], [2.862, 7.042, 23.641], [2.862, 0.32, 22.248], [8.934, 8.695, 15.746], [3.116, 8.148, 19.925], [9.862, 1.786, 23.648], [6.362, 1.785, 23.646], [2.896, 1.31, 18.43], [9.62, 2.737, 19.988], [8.111, 3.078, 24.022], [9.61, 9.13, 18.201], [2.861, 3.043, 22.065], [10.483, 6.561, 19.001], [4.754, 5.31, 16.775], [4.611, -0.796, 22.534], [1.108, 5.892, 24.07], [6.362, 0.32, 22.252], [8.064, -0.41, 16.956], [4.002, 4.701, 15.104], [8.112, 0.637, 24.068], [4.461, 5.356, 18.659], [4.691, 1.664, 20.172], [4.479, 4.156, 20.422], [0.764, 1.541, 19.648], [1.111, 8.331, 24.006], [9.931, 7.075, 16.813], [8.112, -0.794, 22.535], [4.711, 9.531, 20.403], [6.484, 9.678, 18.323], [6.538, 8.369, 19.922], [2.862, 1.786, 23.644], [1.27, 8.209, 16.751], [9.564, 9.122, 14.104], [2.779, 4.07, 18.452], [6.163, 2.224, 16.376], [0.815, 9.128, 14.416], [4.21, 8.139, 13.394], [10.467, 5.978, 15.077], [7.378, 3.146, 16.302], [1.036, 4.164, 20.324], [10.25, 3.511, 15.694], [0.841, 5.281, 17.128], [4.135, 7.975, 14.948], [1.376, 0.118, 16.391], [6.586, 0.78, 16.016], [4.949, 7.152, 19.515], [0.656, 4.741, 15.669], [1.304, 5.269, 18.871], [9.683, 2.297, 12.673], [3.126, 9.198, 15.347], [1.607, 9.262, 15.694], [4.995, 2.806, 15.61], [9.042, 2.883, 16.788], [2.002, 4.32, 15.089], [8.093, 5.303, 18.853]]}, "run_times": ["melt and quench of 2 cells with the learned potential PET-MAD, 64 runs (168 atoms): 2,604 to 7,128 s each on 4 vCPUs (AMD EPYC, Intel Xeon).", "r²SCAN relaxation, 127 runs (168 atoms): 114 to 1,436 s each on 16 vCPUs (AMD EPYC, Intel Xeon).", "HSE06 single point, 4 runs (168 atoms): 409 to 771 s each on 16 vCPUs (AMD EPYC, Intel Xeon)."]}